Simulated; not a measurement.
{"conductor": "TaP (TaAs type)", "space_group": "I4_1md (109)", "shape": "a free-standing (001) film whose faces are the two unlike sides of one cut, with the upper ending in Ta", "atoms_in_the_bare_cut's_repeat": "Ta2P2", "cover_on_the_upper_face": "H", "nominal_thickness_nm_at_r²SCAN's_lattice": 0.57, "series": ["The (001) films of TaP (TaAs type) whose faces are the two unlike sides of one cut, with the upper ending in Ta, with H on the upper face", "Covers on the 0.57 nm (001) film of TaP (TaAs type) whose faces are the two unlike sides of one cut, with the upper ending in Ta"], "about": "The ballistic conductance counts the channels that are open along the current, with the atoms at rest. It's the most that this perfect periodic structure could pass, with ideal contacts, and isn't a resistivity: a real line conducts far less once it's longer than a mean free path, and roughness can scatter its surface's states most.", "method": "Plane-wave PAW DFT in VASP, in r²SCAN, PBEsol, RPBE and PBEsol+SOC, at 450 eV, with the datasets H, P and Ta_pv, about 13 Å of vacuum and no dipole correction. The structure is r²SCAN's, and in PBEsol and RPBE it's scaled evenly to that method's own bulk volume, without being relaxed again. PBEsol+SOC adds spin–orbit coupling to PBEsol's converged potential, without further self-consistency. The self-consistent run, which gives the work function, has a Gaussian smearing of 0.06 eV, and k-points that span 60 Å or more. In its fixed potential we took the bands and their slopes at 984 k-points in r²SCAN, on a mesh that is 2 times as fine near the Fermi level. Our own script then continued each level linearly across its cell of that mesh, found the chemical potential at 300 K, and averaged the number of open channels over the electrons' energies. The bulk's values are calculated likewise, along the same direction, with our tests' finer mesh and shorter step, which may still leave them a few per cent too high. The nominal thickness is that of a layer that holds the conductor's atoms at the bulk's mean volume for an atom. The adsorption energy is over the bare film and half of a molecule of H2, at 0 K and with no zero-point energy, so a negative one binds. 1 fΩ m² is 10⁻¹⁵ Ω m², and one quantum is 77.5 µS.", "structure_found_by": "It's a flat cut through the crystal. It keeps r²SCAN's bulk lattice along its plane, in the shortest repeat. PBEsol relaxed all its atoms, both as cut and from a shaken start with no symmetry. The shaken one ended no lower, to within 4 meV, so r²SCAN then relaxed the other. Longer repeats and other packings weren't searched, so it needn't be the lowest form, and a real film might reconstruct or break up. One H atom in each repeat was then set on the upper face at 6 places in turn, and the whole film was shaken and relaxed in PBEsol. Those ended up to 0.11 eV apart, and r²SCAN relaxed the lowest, in any symmetry that it nearly had and that cost it no energy. It did the same for the next that was over 0.02 eV higher, and this is the lower of the two. Other coverages, other orders and starts beneath the face weren't tried. The cover has one atom in each repeat of the bare film, or 9.0 per nm². It's perfectly ordered, so it changes the bands but scatters nothing. Its atoms lie 3.3 Å apart, in rows that are 3.3 Å apart and run at 0° to [100] and 90° to [010]. r²SCAN's relaxation has 0.1 eV of smearing, and k-points that span 40 Å or more. With those it also tried a start with parallel moments and one with mixed signs. The cell is 0.017 eV lower with moments, so it was relaxed again with them, and the other methods start from those. Each method's final run also started from larger moments, whose state is taken, with no further relaxation, if it's over 3 meV lower. Another magnetic order may be lower still. The bare film, with which it's compared, is magnetic.", "tests": "Our sums gave free electrons' exact conductance within 1% in one, two and three dimensions, but they can miscount at a node or a small gap, usually upwards, unless the mesh there is very fine. Several metals' bulk conductances are within about 1% of those that a second code, our DFT code, gave by another method, and CoSi's and CuAl2's within 3%. A finer mesh moved most tested bulks' by at most about 1%. In seven films, of Cu, Ru, Mo, NiAl, MoP, CoSi and NbAs, a cutoff of 600 eV, 5 Å more vacuum, denser k-points or a finer mesh for the bands moved r²SCAN's conductance by at most 1.1%, its excess energy by 0.4% and its work function by 0.03 eV (0.7%). ", "lab_check": "The conductance hasn't been checked against measurements. The work functions missed our check, on 24 clean faces of ten elements, in films of 1.5 nm or more, against Derry, Kern and Worth's recommended values (as arXiv:1902.07811 quotes them). On average r²SCAN's were 0.28 eV (5.9%) off, PBEsol's 0.20 eV (4.2%) and RPBE's 0.41 eV (8.7%), mostly too low, where our mark was 5%. Their changes between faces were 38 to 43% off, against a mark of 35%, though about 89% had the right sign.", "doubts": ["Some of these results are doubtful; see the notes after them."], "results": {"r²SCAN": {"ballistic_conductance_along": {"[100]": {"in_quanta_of_2e2_over_h_per_nm_of_width": 3.36, "per_area_of_the_cross_section_per_fOhm_m2": 0.456, "the_bulk's_per_fOhm_m2": 0.0484, "over_the_bulk's": 9.44, "over_the_bare_film's": 1.25, "quanta_with_the_chemical_potential_shifted_by_eV": {"-0.2": 4.03, "-0.1": 3.57, "+0.1": 3.44, "+0.2": 3.72}, "percent_in_the_up_spin": 50, "conductivity_over_the_bulk's_if_all_states_had_one_lifetime": 7.51}, "[010]": {"in_quanta_of_2e2_over_h_per_nm_of_width": 2.43, "per_area_of_the_cross_section_per_fOhm_m2": 0.33, "the_bulk's_per_fOhm_m2": 0.0484, "over_the_bulk's": 6.83, "over_the_bare_film's": 0.844, "quanta_with_the_chemical_potential_shifted_by_eV": {"-0.2": 3.58, "-0.1": 3.12, "+0.1": 2.24, "+0.2": 2.21}, "percent_in_the_up_spin": 42, "conductivity_over_the_bulk's_if_all_states_had_one_lifetime": 4.57}}, "density_of_states_at_the_chemical_potential_per_eV_and_atom_of_the_conductor": 0.349, "the_bulk's_density_of_states": 0.0328, "mean_of_the_two_faces'_work_functions_eV": 5.34, "adsorption_energy_eV_per_atom": -1.06, "moments_in_the_atoms'_spheres_muB": {"least": -0.01, "most": 0.27, "sum": 0.34}}, "PBEsol": {"lengths_scaled_by": 0.994, "ballistic_conductance_along": {"[100]": {"in_quanta_of_2e2_over_h_per_nm_of_width": 4.99, "per_area_of_the_cross_section_per_fOhm_m2": 0.683, "the_bulk's_per_fOhm_m2": 0.0482, "over_the_bulk's": 14.2, "over_the_bare_film's": 0.92, "quanta_with_the_chemical_potential_shifted_by_eV": {"-0.2": 4.91, "-0.1": 5.15, "+0.1": 4.05, "+0.2": 3.13}, "conductivity_over_the_bulk's_if_all_states_had_one_lifetime": 8.85}, "[010]": {"in_quanta_of_2e2_over_h_per_nm_of_width": 3.23, "per_area_of_the_cross_section_per_fOhm_m2": 0.442, "the_bulk's_per_fOhm_m2": 0.0482, "over_the_bulk's": 9.18, "over_the_bare_film's": 0.662, "quanta_with_the_chemical_potential_shifted_by_eV": {"-0.2": 3.5, "-0.1": 2.57, "+0.1": 3.49, "+0.2": 2.14}, "conductivity_over_the_bulk's_if_all_states_had_one_lifetime": 4.33}}, "density_of_states_at_the_chemical_potential_per_eV_and_atom_of_the_conductor": 0.852, "the_bulk's_density_of_states": 0.0335, "mean_of_the_two_faces'_work_functions_eV": 5.26, "adsorption_energy_eV_per_atom": -1.16, "moments_in_the_atoms'_spheres_muB": "none"}, "RPBE": {"lengths_scaled_by": 1.0073, "ballistic_conductance_along": {"[100]": {"in_quanta_of_2e2_over_h_per_nm_of_width": 4.95, "per_area_of_the_cross_section_per_fOhm_m2": 0.668, "the_bulk's_per_fOhm_m2": 0.0478, "over_the_bulk's": 14.0, "over_the_bare_film's": 0.984, "quanta_with_the_chemical_potential_shifted_by_eV": {"-0.2": 4.54, "-0.1": 5.05, "+0.1": 3.94, "+0.2": 3.1}, "conductivity_over_the_bulk's_if_all_states_had_one_lifetime": 9.1}, "[010]": {"in_quanta_of_2e2_over_h_per_nm_of_width": 3.3, "per_area_of_the_cross_section_per_fOhm_m2": 0.445, "the_bulk's_per_fOhm_m2": 0.0478, "over_the_bulk's": 9.33, "over_the_bare_film's": 0.667, "quanta_with_the_chemical_potential_shifted_by_eV": {"-0.2": 3.33, "-0.1": 2.75, "+0.1": 3.26, "+0.2": 2.03}, "conductivity_over_the_bulk's_if_all_states_had_one_lifetime": 5.19}}, "density_of_states_at_the_chemical_potential_per_eV_and_atom_of_the_conductor": 0.891, "the_bulk's_density_of_states": 0.036, "mean_of_the_two_faces'_work_functions_eV": 5.12, "adsorption_energy_eV_per_atom": -0.9, "moments_in_the_atoms'_spheres_muB": "none", "another_state_of_the_spins": {"from": "larger starting moments", "the_cell's_energy_over_the_state_above_eV": 0.0, "moments_muB": {"least": 0.0, "most": 0.17, "sum": 0.21}}}, "PBEsol+SOC": {"lengths_scaled_by": 0.994, "ballistic_conductance_along": {"[100]": {"in_quanta_of_2e2_over_h_per_nm_of_width": 4.9, "per_area_of_the_cross_section_per_fOhm_m2": 0.67, "the_bulk's_per_fOhm_m2": 0.0333, "over_the_bulk's": 20.1, "quanta_with_the_chemical_potential_shifted_by_eV": {"-0.2": 4.67, "-0.1": 4.94, "+0.1": 4.15, "+0.2": 3.1}, "conductivity_over_the_bulk's_if_all_states_had_one_lifetime": 16.3}, "[010]": {"in_quanta_of_2e2_over_h_per_nm_of_width": 3.26, "per_area_of_the_cross_section_per_fOhm_m2": 0.446, "the_bulk's_per_fOhm_m2": 0.0333, "over_the_bulk's": 13.4, "quanta_with_the_chemical_potential_shifted_by_eV": {"-0.2": 3.55, "-0.1": 2.88, "+0.1": 3.43, "+0.2": 2.2}, "conductivity_over_the_bulk's_if_all_states_had_one_lifetime": 8.17}}, "density_of_states_at_the_chemical_potential_per_eV_and_atom_of_the_conductor": 0.824, "the_bulk's_density_of_states": 0.0335}}, "agreement_on_the_conductance_per_area": {"[100]": {"range_across_methods_as_percent_of_their_mean": 37, "it_is": "above the bulk's in every method"}, "[010]": {"range_across_methods_as_percent_of_their_mean": 28, "it_is": "above the bulk's in every method"}}, "inside_the_film": {"about": "In r²SCAN. The shares of the conductance along [100] weigh each state by its projections on the atoms' spheres, which favour d orbitals.", "layers": 4, "spacings_of_the_top_layers_in_the_bulk_and_here_A": [[0.949, 0.927], [1.901, 1.9], [0.949, 0.98]], "the_cover": {"atoms_per_nm2": 9.0, "height_over_the_conductor's_highest_atom_A": 1.19, "bonds_within_1.25_times_its_shortest_A": {"Ta": [2.04, 2.04]}, "percent_of_the_conductance": 0.2}, "percent_of_the_conductance_by_layer_from_the_top": [["Ta", 61.3], ["P", 3.7], ["Ta", 24.4], ["P", 10.4]]}, "structure_in_r²SCAN": {"repeat_A": [[3.3248, 0.0, 0.0], [0.0, 3.3248, 0.0]], "currents'_directions": {"[100]": [1.0, 0.0, 0.0], "[010]": [0.0, -1.0, 0.0]}, "atoms_A": [["P", 0.02, 2.001, 7.536], ["Ta", 1.682, 0.339, 8.516], ["P", 1.682, 2.001, 10.416], ["Ta", 0.02, 0.339, 11.343], ["H", 0.02, -1.323, 12.529]], "their_moments_muB": [0.07, 0.01, -0.01, 0.27, 0.0]}, "notes_on_the_results": {"doubts": ["The density hadn't fully settled in the relaxation's last step, so the structure and the moments that are listed with it are less sure.", "It has moments in r²SCAN, unlike the bulk in these runs. r²SCAN tends to overestimate a metal's moments, so they may be too large or spurious.", "The methods differ by over half on the largest moment, which is part of their spread.", "In RPBE two starts ended in different states of the spins. "]}, "run_times": ["r²SCAN relaxation of a bulk crystal, in VASP, 2 runs (4 atoms): 54 to 181 s each on 16 vCPUs (AMD EPYC, Intel Xeon).", "r²SCAN bands of a bulk crystal, in VASP (4 atoms): 4,726 s on 32 vCPUs (Intel Xeon).", "PBEsol relaxation of a bulk crystal, in VASP, 2 runs (4 atoms): 17 to 97 s each on 16 vCPUs (AMD EPYC).", "PBEsol bands of a bulk crystal, in VASP (4 atoms): 1,688 s on 32 vCPUs (Intel Xeon).", "RPBE relaxation of a bulk crystal, in VASP, 2 runs (4 atoms): 16 to 93 s each on 16 vCPUs (AMD EPYC, Intel Xeon).", "RPBE bands of a bulk crystal, in VASP (4 atoms): 1,651 s on 32 vCPUs (Intel Xeon).", "PBEsol bands with spin–orbit coupling of a bulk crystal, in VASP (4 atoms): 15,539 s on 32 vCPUs (Intel Xeon).", "PBEsol relaxation of a film, in VASP, 10 runs (4 to 5 atoms): 29 to 529 s each on 16 vCPUs (AMD EPYC, Intel Xeon).", "r²SCAN relaxation of a film, in VASP, 6 runs (4 to 5 atoms): 191 to 477 s each on 16 vCPUs (AMD EPYC, Intel Xeon).", "r²SCAN single point of a film, in VASP, 9 runs (4 to 5 atoms): 126 to 381 s each on 16 vCPUs (AMD EPYC, Intel Xeon).", "r²SCAN bands of a film, in VASP, 2 runs (4 to 5 atoms): 2,152 to 3,016 s each on 16 vCPUs (AMD EPYC, Intel Xeon).", "r²SCAN single point of a bulk crystal, in VASP (4 atoms): 94 s on 16 vCPUs (AMD EPYC).", "PBEsol bands of a film, in VASP, 2 runs (4 to 5 atoms): 399 to 1,871 s each on 16 vCPUs (AMD EPYC).", "PBEsol single point of a film, in VASP, 3 runs (4 to 5 atoms): 101 to 166 s each on 16 vCPUs (AMD EPYC, Intel Xeon).", "PBEsol single point of a bulk crystal, in VASP (4 atoms): 56 s on 16 vCPUs (Intel Xeon).", "RPBE bands of a film, in VASP, 2 runs (4 to 5 atoms): 407 to 971 s each on 16 vCPUs (AMD EPYC, Intel Xeon).", "RPBE single point of a film, in VASP, 3 runs (4 to 5 atoms): 105 to 134 s each on 16 vCPUs (AMD EPYC, Intel Xeon).", "RPBE single point of a bulk crystal, in VASP (4 atoms): 102 s on 16 vCPUs (AMD EPYC).", "r²SCAN relaxation of a molecule, in VASP, 2 runs (2 atoms): 26 to 31 s each on 16 vCPUs (AMD EPYC).", "r²SCAN single point of a molecule, in VASP (2 atoms): 12 s on 16 vCPUs (AMD EPYC).", "PBEsol relaxation of a molecule, in VASP, 2 runs (2 atoms): 6 to 11 s each on 16 vCPUs (AMD EPYC, Intel Xeon).", "PBEsol single point of a molecule, in VASP (2 atoms): 7 s on 16 vCPUs (AMD EPYC).", "RPBE relaxation of a molecule, in VASP, 2 runs (2 atoms): 6 to 25 s each on 16 vCPUs (AMD EPYC).", "RPBE single point of a molecule, in VASP (2 atoms): 8 s on 16 vCPUs (AMD EPYC).", "PBEsol bands with spin–orbit coupling of a film, in VASP (5 atoms): 3,026 s on 16 vCPUs (Intel Xeon)."]}